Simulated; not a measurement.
{"formula": "Mg2P2O7", "space_group": "P2_1/c", "property": "Bader charges", "method": {"name": "r²SCAN, with Bader's analysis of the density", "program": "our DFT code", "known_error": "In our tests on over 100 crystals, our DFT code's and VASP's mean charges of an element differed by 0.01 e in the median, and by about 0.3 e at most, in perchlorates, where our DFT code's match a calculation with all the electrons."}, "notes": ["A Bader charge is not an oxidation state: in a salt it's usually smaller, and in an alloy it also counts how the atoms share the space.", "Our own script averages the atoms' charges, and gives any maximum of the density on a bond between two like atoms of a non-metal or metalloid to those atoms.", "The remaining notes are on the crystal's structure and ground state.", "The gap in r²SCAN is typically 20 to 30% too narrow, by our tests."], "structure": {"cell": {"a": 6.954, "b": 8.29, "c": 9.07, "beta": 113.76}, "sites": [["Mg", "4e", 0.1967, 0.06, 0.3235], ["Mg", "4e", 0.2677, 0.0703, 0.8904], ["P", "4e", 0.0304, 0.7258, 0.9665], ["P", "4e", 0.4422, 0.732, 0.2589], ["O", "4e", 0.019, 0.0902, 0.6563], ["O", "4e", 0.0526, 0.6114, 0.3959], ["O", "4e", 0.124, 0.236, 0.4529], ["O", "4e", 0.2501, 0.6702, 0.0992], ["O", "4e", 0.3782, 0.2412, 0.2965], ["O", "4e", 0.3848, 0.6103, 0.811], ["O", "4e", 0.4774, 0.5974, 0.3816]], "relaxed_in": "r²SCAN", "starting_structure": "a calculated one from the Materials Project"}, "values": {"mean_charges_e": {"Mg": 1.79, "P": 3.9, "O": -1.63}, "mean_basin_volumes_Å3": {"Mg": 4.9, "P": 2.7, "O": 14.9}}, "ground_state": {"method": "r²SCAN", "program": "our DFT code", "energy_above_hull_meV_per_atom": 0, "magnetic_order": "none"}, "run_times": {"this_property": ["Our DFT code, r²SCAN single point with Bader charges (44 atoms, 90 k-points): 35 s on 16 vCPUs (AMD EPYC)."]}}